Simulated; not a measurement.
{"formula": "Mg2CrPd8", "space_group": "C2/m", "property": "electric field gradients and quadrupole couplings", "method": {"name": "r²SCAN", "program": "our DFT code", "known_error": "In our tests on 74 crystals, none a known magnet or with a U, 83 quadrupole couplings lay typically 10% from the measured ones, but small ones can be far off, and in four salts with nearly degenerate d orbitals Fe's Mössbauer splittings were mostly 1.6 to 3 times too large."}, "notes": ["The gradients are for atoms at rest. Vzz is the tensor's principal value of largest size. A coupling is the size of eQVzz/h, for the isotope's tabulated quadrupole moment Q (Stone, IAEA, INDC(NDS)-0833, 2021). A site's number counts its element's sites in the structure's order.", "At Pd1, Pd2, Pd3 and Pd4, a coarser mesh of k-points may change the gradient by up to a quarter, or by 0.04 × 10²¹ V/m² where it is small.", "The gradients are those of the magnetic state, whose order, uneven filling of the orbitals or slight distortion can give a site a gradient or an asymmetry that the structure's symmetry forbids. Where it makes a site's atoms differ, the largest is given. An NQR line leaves out the hyperfine field of that order, which would split it.", "The remaining notes are on the crystal's structure and ground state.", "r²SCAN puts the magnetic metals Cr, Fe and Co too low in energy beside many of their compounds, so one that has been made can seem unstable, most of all where that element is among its competing phases.", "r²SCAN can give a metal moments that are too large, or that the real one lacks, and can choose the wrong order."], "caution": "Some of these results are doubtful; see the notes after them.", "structure": {"cell": {"a": 13.99, "b": 3.988, "c": 6.217, "beta": 106.49}, "sites": [["Mg", "4i", 0.2769, 0, 0.348], ["Cr", "2a", 0, 0, 0], ["Pd", "4i", 0.0944, 0, 0.4529], ["Pd", "4i", 0.179, 0, 0.912], ["Pd", "4i", 0.3612, 0, 0.8151], ["Pd", "4i", 0.4576, 0, 0.2724]], "relaxed_in": "r²SCAN", "starting_structure": "a calculated one from the Alexandria database"}, "values": {"sites": {"Mg": {"Vzz_1e21_V_per_m2": -0.39, "asymmetry": 0.09, "Vzz_axis": "at 38° to its shortest bond (to Pd)", "isotope": "25Mg", "quadrupole_coupling_size_MHz": 1.89, "highest_NQR_line_MHz": 0.566}, "Cr": {"Vzz_1e21_V_per_m2": null}, "Pd1": {"Vzz_1e21_V_per_m2": 3.23, "asymmetry": 0.39, "isotope": "105Pd", "quadrupole_coupling_size_MHz": 51.5, "highest_NQR_line_MHz": 15.0}, "Pd2": {"Vzz_1e21_V_per_m2": 2.57, "asymmetry": 0.57, "isotope": "105Pd", "quadrupole_coupling_size_MHz": 41.0, "highest_NQR_line_MHz": 11.6}, "Pd3": {"Vzz_1e21_V_per_m2": -4.82, "asymmetry": 0.66, "isotope": "105Pd", "quadrupole_coupling_size_MHz": 76.9, "highest_NQR_line_MHz": 21.5}, "Pd4": {"Vzz_1e21_V_per_m2": -2.48, "asymmetry": 0.84, "isotope": "105Pd", "quadrupole_coupling_size_MHz": 39.5, "highest_NQR_line_MHz": 10.7}}}, "ground_state": {"method": "r²SCAN", "program": "our DFT code", "energy_above_hull_meV_per_atom": 29, "magnetic_order": "antiferromagnetic"}, "notes_on_the_results": {"notes": ["In 10²¹ V/m², Vzz comes out as +0.11 (asymmetry 0.47) at Cr. That isn't given as a value, since it changes much with the k-points.", "The gradient at Pd1, Pd2, Pd3 and Pd4 is what is left of large parts that cancel. In our repeats of gradients over 0.3 × 10²¹ V/m² that passed our other checks, our DFT code's and VASP's sizes differed by over a quarter at 3 of 36 sites of Pd and 12 of 55 of Pt.", "Where the asymmetry is near 1, Vzz's sign and axis say little."]}, "run_times": {"this_property": ["Our DFT code, r²SCAN single point with electric field gradients (22 atoms, 648 k-points, spin-polarised): 2.4 min on 32 vCPUs (AMD EPYC).", "Our DFT code, r²SCAN single point with electric field gradients (22 atoms, 288 k-points, spin-polarised): 88 s on 16 vCPUs (AMD EPYC).", "Together these used 1.7 vCPU-hours."]}}